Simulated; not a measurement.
{"formula": "Ag2BiScSe4", "space_group": "P2/m", "property": "refractive index and optical absorption", "method": {"name": "r²SCAN by independent particles, moved to HSE06's gap, without excitons, local fields, phonons or spin–orbit coupling", "program": "dft", "known_error": "In our tests on 54 crystals with direct gaps over 1.2 eV, it missed the refractive index measured below the gap by 3% on average, while Abbe numbers were about a quarter too high, and absorption near the edge was often only half the measured."}, "notes": ["If p, d or f levels of Bi form a band edge, spin–orbit coupling mixes them, which can shrink the spread between polarisations.", "The onsets share the error of HSE06's gap. In our tests on 56 compounds of Tl, Pb or Bi, HSE06 without spin–orbit coupling missed the measured gap by 0.5 eV on average, and was usually too wide.", "Coordinates of k are in the reciprocal axes of the conventional cell.", "The remaining notes are on the crystal's structure and ground state.", "r²SCAN puts Cu's and Ag's filled d levels too high, so such a compound's gap is typically 0.6 to 1.1 eV too narrow, and can close.", "With spin–orbit coupling a gap in r²SCAN is usually too narrow, so it needn't be nearer the real one than the gap without."], "caution": "Some of these results are doubtful; see the notes after them.", "values": {"refractive_index_at_long_wavelengths": 3.58, "electronic_permittivity": 12.8, "refractive_index_at_589_nm": 5.05, "refractive_index_at_589_nm_by_polarisation": {"at 9° from a": 4.35, "along b": 5.07, "nearly perpendicular to the ab plane": 5.65}, "birefringence_at_long_wavelengths": 0.357, "birefringence_at_589_nm": 1.304, "abbe_number": null, "onset_of_direct_absorption_at_1_per_μm_eV": 1.84, "onset_above_band_gap_eV": 0.89, "onset_of_direct_absorption_at_10_per_μm_eV": 2.13, "direct_absorption_at_589_nm_per_μm": 8.4, "efficiency_of_an_ideal_solar_cell_0.5_μm_thick_by_direct_absorption_percent": 11.6}, "structure": {"cell": {"a": 6.968, "b": 4.046, "c": 7.096, "beta": 109.87}, "sites": [["Ag", "1a", 0, 0, 0], ["Ag", "1f", 0, 0.5, 0.5], ["Bi", "1e", 0.5, 0.5, 0], ["Sc", "1g", 0.5, 0, 0.5], ["Se", "2m", 0.2508, 0, 0.7313], ["Se", "2n", 0.2623, 0.5, 0.267]], "relaxed_in": "r²SCAN", "starting_structure": "a calculated one from the Alexandria database"}, "ground_state": {"method": "r²SCAN", "program": "dft", "energy_above_hull_meV_per_atom": 35, "magnetic_order": "none"}, "notes_on_the_results": {"notes": ["Every transition is moved up by 0.32 eV, which makes the least direct gap 1.68 eV, as in HSE06. The band gap in HSE06 is 0.95 eV, and without phonons nothing is absorbed between the two.", "The transition across r²SCAN's least direct gap, at the zone-boundary point k = (0, 0, 0.5), is allowed: its Kane energy 2|p|²/m is 1.22 eV, as a mean over polarisations.", "Some polarisation reaches 1 per μm at 1.78 eV, and at 1.93 eV all of them do, a spread of 0.14 eV. The first polarisation lies at 15° from c and the last nearly perpendicular to the bc plane, 71° apart.", "Up to 9 eV, the mean ε₂, smoothed, has a peak of 21 at 3.3 eV.", "Light of 589 nm lies above the direct gap, so the index there is the real part of a complex one, which we haven't tested and which can change fast with the wavelength. The mean index rises by 0.0052 from 656 to 486 nm, for an Abbe number of 788.4, which doesn't count, since the crystal absorbs at or near those wavelengths.", "Sunlight (AM1.5G) offers 50.8 mA/cm² above the band gap of 0.95 eV, of which a film 500 nm thick on a mirror, with no reflection at its front, absorbs 19.8 by direct transitions. With only the radiative loss of a perfect absorber with that gap, a film's efficiency would be 11.6%. With so indirect a gap a real film also absorbs with a phonon's help, as silicon does, and could be far more efficient.", "Spin–orbit coupling, which is left out, narrows the least direct gap by 0.29 eV, and may move the onsets by as much. The absorption at 589 nm could then be much stronger. A solar cell's efficiency could be far from this one."]}, "run_times": {"this_property": ["HSE06 single point with band energies (8 atoms, 80 k-points, bands at 6 k-points): 30 s on 16 vCPUs (AMD EPYC).", "HSE06 single point (8 atoms, 80 k-points): 88 s on 16 vCPUs (AMD EPYC).", "r²SCAN single point with independent-particle optics, 2 runs (8 atoms, 168 k-points): 27 s (1 k-point for the optics, 18 empty bands) and 11 min (41 empty bands) on 4 vCPUs (AMD EPYC).", "Together these used 76 vCPU-minutes."]}}